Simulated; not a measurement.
{"formula": "PdAl", "space_group": "P2_13", "property": "surface energy and work function", "of": {"face": "(1 1 0)", "termination": "Al, with PdAl at 0.65 Å beneath it as cut"}, "method": {"name": "r²SCAN on a slab", "program": "our DFT code", "known_error": "In our r²SCAN tests, work functions were 0.2 eV too low on average and up to 0.7 (37 faces of 16 crystals), and five elements' mean surface energies within 21% of measurement; compounds' are untested."}, "notes": ["The surface stress is rough: in our test on one face of a metal, it went from 0.8 to 1.9 N/m with the mesh and the thickness.", "The cut breaks 29.9 Pd–Al (2.56 to 2.65 Å), 23.9 Al–Al (3.01 Å) and 12.0 Pd–Pd (3.00 Å) bonds per nm², for the two new faces together.", "The slab is bare and stoichiometric. A learned potential (PET-OMat) chose its cut and starting positions, from which r²SCAN relaxed it. A reconstruction may have been missed, and no other thickness was tried."], "caution": "The crystal's structure or ground state is in some doubt; see the notes after the results.", "structure": {"cell": {"a": 4.865}, "sites": [["Pd", "4a", 0.1023, 0.1023, 0.1023], ["Al", "4a", 0.4056, 0.4056, 0.4056]], "relaxed_in": "r²SCAN", "starting_structure": "a calculated one from the Materials Project", "slab": {"atoms": 24, "thickness_A": 10.3, "surface_cell": {"a": 4.86, "b": 6.88, "gamma": 90.0}}}, "values": {"surface_energy_J_per_m2": 1.84, "work_function_eV": 4.61, "tensile_surface_stress_averaged_over_directions_N_per_m": 1.4, "outer_atoms_move_out_from_slab_middle_A": {"Al": -0.16}}, "ground_state": {"method": "r²SCAN", "program": "our DFT code", "energy_above_hull_meV_per_atom": 0, "magnetic_order": "none"}, "notes_on_the_results": {"notes": ["Another cut of this face gives 1.91 J/m².", "The remaining notes are on the crystal's structure and ground state.", "Only estimates put some other structures of this formula higher, so one may still be lower. They rest partly on a stored DFT result in VASP's r²SCAN+rVV10, shifted by a fit to the scale of our DFT code's r²SCAN, and partly on a structure that a learned potential relaxed, and DFT didn't."]}, "run_times": {"this_property": ["The learned potential PET-OMat, screening and relaxations of candidate slabs, 3 runs (at most 112 atoms): from 38 s (1 face) to 1.8 min (8 faces) on 16 vCPUs, summing to 3.3 min.", "Our DFT code, r²SCAN relaxation in a fixed cell, 5 runs (cell with vacuum): from 2.0 min (24 atoms, 48 k-points, 4 steps) to 16 min (64 atoms, 24 k-points, 4 steps) on 16 vCPUs, summing to 24 min.", "Our DFT code, r²SCAN single point, 6 runs: from 41 s (32 atoms, 64 k-points, cell with vacuum) to 5.0 min (64 atoms, 40 k-points, cell with vacuum) on 16 vCPUs (AMD EPYC), summing to 10 min.", "Our DFT code, r²SCAN single point, 3 runs (8 atoms): from 59 s (1,536 k-points) to 1.8 min (1,824 k-points) on 4 vCPUs (Intel Xeon), summing to 4.2 min.", "Together these used 10 vCPU-hours.", "These runs were for 5 cuts of its faces together."]}}